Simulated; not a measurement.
{"formula": "La2GdSbO7", "space_group": "Imma", "property": "relaxed structure and formation energy", "method": {"name": "r²SCAN", "program": "dft", "known_error": "On oxides and halides in our tests, it missed measured formation enthalpies by 0.07 eV per atom and volumes by 1% on average. Its competing phases and elements may have used any of our builds. Put on one zero, their energies agreed within 0.13 meV per atom in nine of ten, but about one magnetic run in fifty ended in another state."}, "notes": ["A learned potential took the relaxation's first steps, and DFT finished it. No distortion of lower symmetry was looked for, except any that an order of spins or orbitals brings, so the crystal may be unstable against one.", "The values with spin–orbit coupling rest on a further run, with no atom moved and the spins started along c. All the others leave it out.", "The hull is built from a list of measured and predicted phases of these elements, in the same method. Most of those were relaxed by a learned potential and then loosely by DFT, which in a few left the potential's cell as it was.", "A label such as La1 counts that element's sites, in the structure's order.", "Our list of phases has no other structure of this formula, so none was compared.", "The gap in r²SCAN is typically 20 to 30% too narrow, by our tests.", "r²SCAN can choose the wrong magnetic order, or give one to a crystal that really has none."], "values": {"formation_energy_eV_per_atom": -3.154, "energy_above_hull_meV_per_atom": 4, "cohesive_energy_eV_per_atom": 6.27, "band_gap_eV": 3.33, "gap_is_direct": false, "least_direct_gap_eV": 3.46, "density_g_per_cm3": 6.8, "volume_Å3_per_atom": 14.84, "magnetic_order": "antiferromagnetic", "kind_of_order_is_decided_in_this_method": true, "net_moment_μB_per_formula_unit": 0.0, "formation_energy_with_spin_orbit_eV_per_atom": -3.151, "band_gap_with_spin_orbit_eV": 3.31, "dimensions_of_bonding": 3, "is_polar": false, "nearest_neighbours_Å": {"Sb–O": 1.99, "Gd–O": 2.27, "La–O": 2.32}, "neighbours": {"La1": "8 O (2 at 2.41, 2 at 2.47 and 4 at 2.74 Å) [distorted LaO₈ cube]", "La2": "8 O (2 at 2.32, 4 at 2.57 and 2 at 2.89 Å)", "Gd": "6 O (2 at 2.27 and 4 at 2.30 Å) [GdO₆ octahedron, angles 79 to 101°]", "Sb": "6 O (4 at 1.99 and 2 at 2.03 Å) [SbO₆ octahedron, angles 84 to 96°]", "O1": "4 La (2 at 2.32 and 2 at 2.41 Å)", "O2": "2 Sb at 2.03 Å (147° apart) and 2 La at 2.89 Å", "O3": "2 Gd at 2.27 Å and 2 La at 2.47 Å", "O4": "1 Sb at 1.99 Å, 1 Gd at 2.30 Å and 2 La at 2.57 and 2.74 Å"}, "shortest_distances_of_other_pairs_Å": {"La–La": 3.83, "La–Sb": 3.83, "Gd–Gd": 3.83, "La–Gd": 3.87, "Gd–Sb": 3.87, "Sb–Sb": 3.89}, "lowest_mixture_of_other_formulas": [{"formula": "La3SbO7", "space_group": "Cmcm", "share_of_atoms": 0.667, "formation_energy_eV_per_atom": -3.158, "structure_is_from": "the Materials Project"}, {"formula": "Gd3SbO7", "space_group": "Cmcm", "share_of_atoms": 0.333, "formation_energy_eV_per_atom": -3.157, "structure_is_from": "the Materials Project"}], "energy_above_that_mixture_meV_per_atom": 4}, "structure": {"cell": {"a": 7.663, "b": 7.784, "c": 10.943}, "sites": [["La", "4a", 0, 0, 0], ["La", "4c", 0.25, 0.25, 0.25], ["Gd", "4d", 0.25, 0.25, 0.75], ["Sb", "4b", 0, 0, 0.5], ["O", "4e", 0, 0.25, 0.13], ["O", "4e", 0, 0.25, 0.4477], ["O", "4e", 0, 0.25, 0.861], ["O", "16j", 0.1897, 0.0216, 0.6228]], "relaxed_in": "r²SCAN", "before_relaxation": {"source": "a guess, made by putting other elements into another crystal's structure, and relaxing or resizing it with learned potentials", "space_group": "Imma", "cell": {"a": 7.659, "b": 7.78, "c": 10.936}, "sites": [["La", "4a", 0, 0, 0], ["La", "4c", 0.25, 0.25, 0.25], ["Gd", "4d", 0.25, 0.25, 0.75], ["Sb", "4b", 0, 0, 0.5], ["O", "4e", 0, 0.25, 0.1299], ["O", "4e", 0, 0.25, 0.4489], ["O", "4e", 0, 0.25, 0.8608], ["O", "16j", 0.19, 0.0207, 0.6229]]}}, "notes_on_the_results": {"notes": ["The lowest orders that were compared lie within 1 meV per magnetic atom of each other, so in this method the crystal would order only below about 10 K, if at all, unless other pairs of spins couple more strongly.", "Through its 8 O, La1 shares edges with 6 La, 4 Gd and 2 Sb. Through its 8 O, La2 shares edges with 6 La, 2 Gd and 4 Sb. Through its 6 O, Gd shares edges with 6 La, and corners with 2 Gd (Gd–O–Gd 115°) and 4 Sb. Through its 6 O, Sb shares edges with 6 La, and corners with 4 Gd and 2 Sb (Sb–O–Sb 147°).", "The formation energy is relative to double hcp La, ferromagnetic hcp Gd, rhombohedral Sb and O₂ molecules.", "The relaxed crystal is itself among the listed phases, one built by analogy with a form of Gd₂InSbO₇.", "The band gap is indirect, from the zone-boundary point k = (0, 0, 1) to Γ. The least direct gap lies at Γ. Here k is in the reciprocal axes of the conventional cell."]}, "run_times": {"relaxation_and_ground_state": ["The learned potential PET-OMat, first guess at the structure, which DFT may not use (22 atoms): 7 s on 4 vCPUs (Intel Xeon).", "r²SCAN single point, 5 runs (22 atoms, spin-polarised): from 24 s (3×3×3 k-mesh, light settings) to 44 s (48 k-points, light settings) on 4 vCPUs (Intel Xeon), summing to 2.6 min.", "r²SCAN single point, 8 runs (spin-polarised): from 11 s (22 atoms, 5×5×5 k-mesh) to 41 s (44 atoms, 24 k-points, light settings) on 16 vCPUs, summing to 3.2 min.", "r²SCAN relaxation (22 atoms, 3×3×3 k-mesh, spin-polarised, 6 steps): 16 s on 16 vCPUs (Intel Xeon).", "r²SCAN single point with band energies, 3 runs (22 atoms, spin-polarised): from 12 s (3×3×3 k-mesh, bands at 12 k-points) to 27 s (5×5×5 k-mesh, bands at 10 k-points) on 16 vCPUs, summing to 62 s.", "r²SCAN+SOC single point with band energies (22 atoms, 3×3×3 k-mesh, bands at 12 k-points): 53 s on 16 vCPUs (Intel Xeon).", "Together these used 97 vCPU-minutes."]}}